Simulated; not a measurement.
{"formula": "C16H18N2", "space_group": "P-1", "property": "spin–orbit splittings at the band edges", "method": {"name": "r²SCAN with spin–orbit coupling", "program": "dft", "known_error": "In our tests on 11 semiconductors with no atom heavier than tellurium, r²SCAN's split-off energies were typically 5% under the measured ones (in Carrier and Wei, arXiv:cond-mat/0403409), while its gaps are usually too narrow, and its spin splittings have had only one test against measurement (Sakano et al., arXiv:1205.3005)."}, "notes": ["The bands, and so the gap, were made self-consistent with spin–orbit coupling, with no atom moved.", "The crystal has an inversion, which with time reversal keeps every level twofold, so no band's spins are split.", "Coordinates of k are in the reciprocal axes of the conventional cell.", "The remaining notes are on the crystal's structure and ground state.", "In a crystal of molecules, the gap in r²SCAN+rVV10 was typically 35 to 45% narrower than by G₀W₀ in our tests."], "structure": {"cell": {"a": 6.814, "b": 6.96, "c": 7.226, "alpha": 67.26, "beta": 74.44, "gamma": 79.53}, "sites": [["C", "2i", 0.058, 0.3692, 0.2396], ["C", "2i", 0.0816, 0.1874, 0.1917], ["C", "2i", 0.0809, 0.9361, 0.7366], ["C", "2i", 0.1283, 0.5802, 0.6414], ["C", "2i", 0.2317, 0.5032, 0.1671], ["C", "2i", 0.2659, 0.8854, 0.6166], ["C", "2i", 0.2799, 0.1262, 0.0688], ["C", "2i", 0.289, 0.7052, 0.5681], ["H", "2i", 0.0664, 0.077, 0.7714], ["H", "2i", 0.1461, 0.4399, 0.6045], ["H", "2i", 0.188, 0.6406, 0.2113], ["H", "2i", 0.271, -0.015, 0.0416], ["H", "2i", 0.2848, 0.5551, 0], ["H", "2i", 0.3241, 0.2498, 0.9194], ["H", "2i", 0.3626, 0.4156, 0.2334], ["H", "2i", 0.4038, 0.0965, 0.1489], ["H", "2i", 0.4312, 0.6679, 0.4723], ["N", "2i", 0.4163, 0.025, 0.5525]], "relaxed_in": "r²SCAN+rVV10", "starting_structure": "a measured one from the Crystallography Open Database"}, "values": {"r²SCAN_gap_without_the_coupling_eV": 2.04, "r²SCAN_gap_with_the_coupling_eV": 2.04, "valence_top_at": "near k = (0.47, −0.33, 0.15)", "conduction_bottom_at": "Γ", "valence_spin_splitting_meV": 0, "valence_spin_splitting_coefficient_α_eV_Å": 0, "conduction_spin_splitting_meV": 0, "conduction_spin_splitting_coefficient_α_eV_Å": 0}, "ground_state": {"method": "r²SCAN+rVV10", "program": "dft", "energy_above_hull_meV_per_atom": 156, "magnetic_order": "none"}, "notes_on_the_results": {"notes": ["Without the coupling, neither edge is a threefold level that lies clear of the other bands, so no split-off energy is given.", "The remaining notes are on the crystal's structure and ground state.", "Its volume ends 9% smaller and its cell's c ends 6% shorter than in the measured structure from which it began. The calculation leaves out thermal and zero-point expansion."]}, "run_times": {"this_property": ["r²SCAN single point, 2 runs (36 atoms): 4 s (36 k-points) and 11 s (144 k-points) on 16 vCPUs (AMD EPYC).", "r²SCAN single point with band energies, 3 runs (36 atoms, 36 k-points): from 4 s (bands at 51 k-points) to 11 s (bands at 155 k-points) on 16 vCPUs (AMD EPYC), summing to 24 s.", "r²SCAN+SOC single point with band energies (36 atoms, 36 k-points, with a search for the band edges over many further k-points): 13 s on 16 vCPUs (AMD EPYC).", "Together these used 14 vCPU-minutes."]}}